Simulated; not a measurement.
{"formula": "Zr2TiSi2", "space_group": "P4/mbm", "property": "Bader charges", "method": {"name": "r²SCAN, with Bader's analysis of the density", "program": "our DFT code", "known_error": "In our tests on over 100 crystals, our DFT code's and VASP's mean charges of an element differed by 0.01 e in the median, and by about 0.3 e at most, in perchlorates, where our DFT code's match a calculation with all the electrons."}, "notes": ["A Bader charge is not an oxidation state: in a salt it's usually smaller, and in an alloy it also counts how the atoms share the space.", "Our own script averages the atoms' charges, and gives any maximum of the density on a bond between two like atoms of a non-metal or metalloid to those atoms.", "Electrons between the atoms, as in an electride, count as an atom's unless the density has a maximum there.", "The remaining notes are on the crystal's structure and ground state.", "r²SCAN can give a metal moments that are too large, or that the real one lacks, and can choose the wrong order."], "structure": {"cell": {"a": 6.87, "c": 3.765}, "sites": [["Zr", "4g", 0.1738, 0.6738, 0], ["Ti", "2b", 0, 0, 0.5], ["Si", "4h", 0.3744, 0.8744, 0.5]], "relaxed_in": "r²SCAN", "starting_structure": "a calculated one from the Alexandria database"}, "values": {"mean_charges_e": {"Zr": 1.26, "Ti": 0.93, "Si": -1.72}, "mean_basin_volumes_Å3": {"Zr": 15.6, "Ti": 13.7, "Si": 21.9}}, "ground_state": {"method": "r²SCAN", "program": "our DFT code", "energy_above_hull_meV_per_atom": 21, "magnetic_order": "antiferromagnetic"}, "run_times": {"this_property": ["Our DFT code, r²SCAN single point with Bader charges (20 atoms, 250 k-points, spin-polarised): 31 s on 16 vCPUs (AMD EPYC)."]}}